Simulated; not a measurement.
{"series": "Pt on Ga's site in ordered InGaZnO4, at each charge, as a scatterer of heat", "what_changes": "the charge", "about": "These values are gathered from the members' own records, and the series may have further members that aren't given here. A pair of members is compared in the methods that have both. The methods disagree on it if two put it in opposite orders, each by more than any stated margin, and it's otherwise too close to tell if one is within that margin. Signs are counted likewise. A percentage is null where the mean size is within the margin. Agreement between methods doesn't show that they're right.", "quantities": [{"quantity": "the thermal resistivity that 1e20 defects per cm³ add at 300 K, in m K/kW", "methods_and_checks": ["Each value is from VASP's force constants in that method, our T-matrix for one defect, and phono3py's Boltzmann equation, with our own sum over the three lowest branches. HSE06 and PBEsol take part of their force constants from r²SCAN, so the three aren't independent. Scattering by free carriers is left out, and for dopants that give them the measured added resistivity is typically four times r²SCAN's. For other impurities r²SCAN's is typically off by a factor of 1.6, either way. Both missed our pass mark of 1.5. Defects nearly always lower the conductivity, so the tally of signs says little here."], "members": [{"member": "a charge of 0", "r²SCAN": 20.3, "HSE06": 16.7, "PBEsol": 22.3}, {"member": "a charge of −1", "note": "In r²SCAN the guest has moved 0.5 Å off the site of the Ga that it replaces, so it isn't a plain substitution.", "r²SCAN": 16.4, "HSE06": 14.4, "PBEsol": 16.9}], "agreement": {"all methods": {"on_each_member's_sign": {"agree": 2, "disagree": 0}, "on_each_pair's_order": {"agree": 1, "disagree": 0}}, "HSE06 against r²SCAN": {"on_each_member's_sign": {"agree": 2, "disagree": 0}, "on_each_pair's_order": {"agree": 1, "disagree": 0}, "mean_difference": -2.8, "mean_absolute_difference_as_percent_of_the_mean_size": 15.3, "mean_absolute_difference_in_changes_between_members_as_percent_of_their_mean_size": 41.0}, "PBEsol against r²SCAN": {"on_each_member's_sign": {"agree": 2, "disagree": 0}, "on_each_pair's_order": {"agree": 1, "disagree": 0}, "mean_difference": 1.25, "mean_absolute_difference_as_percent_of_the_mean_size": 6.8, "mean_absolute_difference_in_changes_between_members_as_percent_of_their_mean_size": 38.5}}}, {"quantity": "the fall in the conductivity, as a mean over directions, at 300 K with 1e20 defects per cm³, in per cent", "methods_and_checks": ["Each value is from VASP's force constants in that method, our T-matrix for one defect, and phono3py's Boltzmann equation, with our own sum over the three lowest branches. HSE06 and PBEsol take part of their force constants from r²SCAN, so the three aren't independent. Scattering by free carriers is left out, and for dopants that give them the measured added resistivity is typically four times r²SCAN's. For other impurities r²SCAN's is typically off by a factor of 1.6, either way. Both missed our pass mark of 1.5. Defects nearly always lower the conductivity, so the tally of signs says little here."], "members": [{"member": "a charge of 0", "r²SCAN": 33.4, "HSE06": 29.9, "PBEsol": 34.2}, {"member": "a charge of −1", "note": "In r²SCAN the guest has moved 0.5 Å off the site of the Ga that it replaces, so it isn't a plain substitution.", "r²SCAN": 28.8, "HSE06": 26.9, "PBEsol": 28.3}], "agreement": {"margin": 1.0, "all methods": {"on_each_member's_sign": {"agree": 2, "disagree": 0}, "on_each_pair's_order": {"agree": 1, "disagree": 0}}, "HSE06 against r²SCAN": {"on_each_member's_sign": {"agree": 2, "disagree": 0}, "on_each_pair's_order": {"agree": 1, "disagree": 0}, "mean_difference": -2.7, "mean_absolute_difference_as_percent_of_the_mean_size": 8.7, "mean_absolute_difference_in_changes_between_members_as_percent_of_their_mean_size": 34.8}, "PBEsol against r²SCAN": {"on_each_member's_sign": {"agree": 2, "disagree": 0}, "on_each_pair's_order": {"agree": 1, "disagree": 0}, "mean_difference": 0.15, "mean_absolute_difference_as_percent_of_the_mean_size": 2.1, "mean_absolute_difference_in_changes_between_members_as_percent_of_their_mean_size": 28.3}}}, {"quantity": "the guest's mean stiffness against being moved alone, as a change in per cent from that of the atom that it replaces", "methods_and_checks": ["Each value is from VASP's force constants in that method, our T-matrix for one defect, and phono3py's Boltzmann equation, with our own sum over the three lowest branches. HSE06 and PBEsol take part of their force constants from r²SCAN, so the three aren't independent. Scattering by free carriers is left out, and for dopants that give them the measured added resistivity is typically four times r²SCAN's. For other impurities r²SCAN's is typically off by a factor of 1.6, either way. Both missed our pass mark of 1.5."], "members": [{"member": "a charge of 0", "r²SCAN": 23.0, "HSE06": 35.0, "PBEsol": 33.0}, {"member": "a charge of −1", "note": "In r²SCAN the guest has moved 0.5 Å off the site of the Ga that it replaces, so it isn't a plain substitution.", "r²SCAN": 28.0, "HSE06": 36.0, "PBEsol": 42.0}], "agreement": {"margin": 2.0, "all methods": {"on_each_member's_sign": {"agree": 2, "disagree": 0}, "on_each_pair's_order": {"agree": 0, "disagree": 0, "too_close_to_tell": 1}}, "HSE06 against r²SCAN": {"on_each_member's_sign": {"agree": 2, "disagree": 0}, "on_each_pair's_order": {"agree": 0, "disagree": 0, "too_close_to_tell": 1}, "mean_difference": 10.0, "mean_absolute_difference_as_percent_of_the_mean_size": 39.2, "mean_absolute_difference_in_changes_between_members_as_percent_of_their_mean_size": 80.0}, "PBEsol against r²SCAN": {"on_each_member's_sign": {"agree": 2, "disagree": 0}, "on_each_pair's_order": {"agree": 1, "disagree": 0}, "mean_difference": 12.0, "mean_absolute_difference_as_percent_of_the_mean_size": 47.1, "mean_absolute_difference_in_changes_between_members_as_percent_of_their_mean_size": 80.0}}}]}